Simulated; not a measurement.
{"series": "H replaced by X (6.8 per nm², or 1 for each (1×1) cell of the unreconstructed face), on Si(100)-(2×1), with one H on each dimer atom", "what_changes": "the halogen X", "about": "These values are gathered from the members' own records, and the series may have further members that aren't given here. A pair of members is compared in the methods that have both. The methods disagree on it if two put it in opposite orders, each by more than any stated margin, and it's otherwise too close to tell if one is within that margin. Signs are counted likewise. A percentage is null where the mean size is within the margin. Agreement between methods doesn't show that they're right.", "quantities": [{"quantity": "the mean energy of H(surface) + HX(g) → X(surface) + H₂(g), in eV", "methods_and_checks": ["r²SCAN+rVV10, on the lowest structures that a search on learned potentials and DFT's relaxations found. A mean or a change counts from the starting surface. RPBE, rev-vdW-DF2 and HSE06 are single points on the r²SCAN+rVV10 structures and lattice, and of those only rev-vdW-DF2 has dispersion. The cell keeps the untreated lattice, so a modified layer can be strained. Energies have no zero-point, thermal or spin–orbit terms, and none is a barrier. Against measurements, r²SCAN+rVV10 overbound atoms on metals by a mean 12% of their bonds (28% for halogens), where RPBE erred by 5%, and its shifts of levels were off by 38%. Both missed our marks. No binding energy was checked on a semiconductor."], "members": [{"member": "F", "note": "The added atoms lie on the surface, and break none of its back bonds.", "r²SCAN+rVV10": -0.98, "RPBE": -0.8, "rev-vdW-DF2": -0.94, "HSE06": -0.79}, {"member": "Cl", "note": "The added atoms lie on the surface, and break none of its back bonds.", "r²SCAN+rVV10": -0.81, "RPBE": -0.57, "rev-vdW-DF2": -0.81, "HSE06": -0.6}, {"member": "Br", "note": "The added atoms lie on the surface, and break none of its back bonds.", "r²SCAN+rVV10": -0.86, "RPBE": -0.56, "rev-vdW-DF2": -0.85, "HSE06": -0.62}, {"member": "I", "note": "The added atoms lie on the surface, and break none of its back bonds.", "r²SCAN+rVV10": -0.8, "RPBE": -0.38, "rev-vdW-DF2": -0.79, "HSE06": -0.5}], "agreement": {"margin": 0.03, "all methods": {"on_each_member's_sign": {"agree": 4, "disagree": 0}, "on_each_pair's_order": {"agree": 4, "disagree": 0, "too_close_to_tell": 2}}, "RPBE against r²SCAN+rVV10": {"on_each_member's_sign": {"agree": 4, "disagree": 0}, "on_each_pair's_order": {"agree": 4, "disagree": 0, "too_close_to_tell": 2}, "mean_difference": 0.285, "mean_absolute_difference_as_percent_of_the_mean_size": 33.0, "mean_absolute_difference_in_changes_between_members_as_percent_of_their_mean_size": 132.2}, "rev-vdW-DF2 against r²SCAN+rVV10": {"on_each_member's_sign": {"agree": 4, "disagree": 0}, "on_each_pair's_order": {"agree": 5, "disagree": 0, "too_close_to_tell": 1}, "mean_difference": 0.015, "mean_absolute_difference_as_percent_of_the_mean_size": 1.7, "mean_absolute_difference_in_changes_between_members_as_percent_of_their_mean_size": 20.3}, "HSE06 against r²SCAN+rVV10": {"on_each_member's_sign": {"agree": 4, "disagree": 0}, "on_each_pair's_order": {"agree": 4, "disagree": 0, "too_close_to_tell": 2}, "mean_difference": 0.235, "mean_absolute_difference_as_percent_of_the_mean_size": 27.2, "mean_absolute_difference_in_changes_between_members_as_percent_of_their_mean_size": 61.0}}}, {"quantity": "the rise of the vacuum level over the slab's inside, in eV", "methods_and_checks": ["r²SCAN+rVV10, on the lowest structures that a search on learned potentials and DFT's relaxations found. A mean or a change counts from the starting surface. RPBE, rev-vdW-DF2 and HSE06 are single points on the r²SCAN+rVV10 structures and lattice, and of those only rev-vdW-DF2 has dispersion. The cell keeps the untreated lattice, so a modified layer can be strained. Energies have no zero-point, thermal or spin–orbit terms, and none is a barrier. Against measurements, r²SCAN+rVV10 overbound atoms on metals by a mean 12% of their bonds (28% for halogens), where RPBE erred by 5%, and its shifts of levels were off by 38%. Both missed our marks. No binding energy was checked on a semiconductor."], "members": [{"member": "F", "r²SCAN+rVV10": 1.6, "RPBE": 1.51, "rev-vdW-DF2": 1.56, "HSE06": 1.73}, {"member": "Cl", "r²SCAN+rVV10": 1.07, "RPBE": 1.0, "rev-vdW-DF2": 1.02, "HSE06": 1.16}, {"member": "Br", "r²SCAN+rVV10": 0.84, "RPBE": 0.73, "rev-vdW-DF2": 0.76, "HSE06": 0.91}, {"member": "I", "r²SCAN+rVV10": 0.5, "RPBE": 0.39, "rev-vdW-DF2": 0.43, "HSE06": 0.56}], "agreement": {"margin": 0.03, "all methods": {"on_each_member's_sign": {"agree": 4, "disagree": 0}, "on_each_pair's_order": {"agree": 6, "disagree": 0}}, "RPBE against r²SCAN+rVV10": {"on_each_member's_sign": {"agree": 4, "disagree": 0}, "on_each_pair's_order": {"agree": 6, "disagree": 0}, "mean_difference": -0.095, "mean_absolute_difference_as_percent_of_the_mean_size": 9.5, "mean_absolute_difference_in_changes_between_members_as_percent_of_their_mean_size": 4.0}, "rev-vdW-DF2 against r²SCAN+rVV10": {"on_each_member's_sign": {"agree": 4, "disagree": 0}, "on_each_pair's_order": {"agree": 6, "disagree": 0}, "mean_difference": -0.06, "mean_absolute_difference_as_percent_of_the_mean_size": 6.0, "mean_absolute_difference_in_changes_between_members_as_percent_of_their_mean_size": 4.0}, "HSE06 against r²SCAN+rVV10": {"on_each_member's_sign": {"agree": 4, "disagree": 0}, "on_each_pair's_order": {"agree": 6, "disagree": 0}, "mean_difference": 0.0875, "mean_absolute_difference_as_percent_of_the_mean_size": 8.7, "mean_absolute_difference_in_changes_between_members_as_percent_of_their_mean_size": 6.5}}}, {"quantity": "the energy to take off SiX(g), in eV", "methods_and_checks": ["r²SCAN+rVV10. Each value is one local removal from the lowest structure that a search found, with ligands from within 5 Å. What stays behind was only relaxed, so a value is an upper bound, and can jump by several eV between members with the atom that was within reach and how well its hole heals. All the methods share those structures, so their agreement doesn't make such a jump a trend in etching. None has been checked against a measurement. RPBE, rev-vdW-DF2 and HSE06 are single points on the r²SCAN+rVV10 structures and lattice, and of those only rev-vdW-DF2 has dispersion. The cell keeps the untreated lattice, so a modified layer can be strained. Energies have no zero-point, thermal or spin–orbit terms, and none is a barrier."], "members": [{"member": "F", "note": "Bonds cut: 3 Si–Si. It had 1 of its 1 ligand already.", "r²SCAN+rVV10": 6.08, "RPBE": 5.13, "rev-vdW-DF2": 5.55, "HSE06": 5.99}, {"member": "Cl", "note": "Bonds cut: 3 Si–Si. It had 1 of its 1 ligand already. With the rest in its lowest known form it would be 6.12 eV in r²SCAN+rVV10.", "r²SCAN+rVV10": 6.22, "RPBE": 5.04, "rev-vdW-DF2": 5.73, "HSE06": 5.99}, {"member": "Br", "note": "Bonds cut: 3 Si–Si. It had 1 of its 1 ligand already.", "r²SCAN+rVV10": 6.14, "RPBE": 4.77, "rev-vdW-DF2": 5.68, "HSE06": 5.77}, {"member": "I", "note": "Bonds cut: 3 Si–Si. It had 1 of its 1 ligand already.", "r²SCAN+rVV10": 5.55, "RPBE": 3.94, "rev-vdW-DF2": 5.06, "HSE06": 5.12}], "agreement": {"margin": 0.03, "all methods": {"on_each_member's_sign": {"agree": 4, "disagree": 0}, "on_each_pair's_order": {"agree": 4, "disagree": 2}}, "RPBE against r²SCAN+rVV10": {"on_each_member's_sign": {"agree": 4, "disagree": 0}, "on_each_pair's_order": {"agree": 4, "disagree": 2}, "mean_difference": -1.28, "mean_absolute_difference_as_percent_of_the_mean_size": 21.3, "mean_absolute_difference_in_changes_between_members_as_percent_of_their_mean_size": 104.8}, "rev-vdW-DF2 against r²SCAN+rVV10": {"on_each_member's_sign": {"agree": 4, "disagree": 0}, "on_each_pair's_order": {"agree": 6, "disagree": 0}, "mean_difference": -0.492, "mean_absolute_difference_as_percent_of_the_mean_size": 8.2, "mean_absolute_difference_in_changes_between_members_as_percent_of_their_mean_size": 10.1}, "HSE06 against r²SCAN+rVV10": {"on_each_member's_sign": {"agree": 4, "disagree": 0}, "on_each_pair's_order": {"agree": 4, "disagree": 1, "too_close_to_tell": 1}, "mean_difference": -0.28, "mean_absolute_difference_as_percent_of_the_mean_size": 4.7, "mean_absolute_difference_in_changes_between_members_as_percent_of_their_mean_size": 56.0}}}, {"quantity": "the energy to take off SiX₂(g), in eV", "methods_and_checks": ["r²SCAN+rVV10. Each value is one local removal from the lowest structure that a search found, with ligands from within 5 Å. What stays behind was only relaxed, so a value is an upper bound, and can jump by several eV between members with the atom that was within reach and how well its hole heals. All the methods share those structures, so their agreement doesn't make such a jump a trend in etching. None has been checked against a measurement. RPBE, rev-vdW-DF2 and HSE06 are single points on the r²SCAN+rVV10 structures and lattice, and of those only rev-vdW-DF2 has dispersion. The cell keeps the untreated lattice, so a modified layer can be strained. Energies have no zero-point, thermal or spin–orbit terms, and none is a barrier."], "members": [{"member": "F", "note": "Bonds cut: 1 Si–F and 3 Si–Si. It had 1 of its 2 ligands, and took 1 from other atoms.", "r²SCAN+rVV10": 4.92, "RPBE": 3.71, "rev-vdW-DF2": 4.12, "HSE06": 4.66}, {"member": "Cl", "note": "Bonds cut: 3 Si–Si and 1 Si–Cl. It had 1 of its 2 ligands, and took 1 from other atoms.", "r²SCAN+rVV10": 5.6, "RPBE": 4.0, "rev-vdW-DF2": 4.84, "HSE06": 5.15}, {"member": "Br", "note": "Bonds cut: 3 Si–Si and 1 Si–Br. It had 1 of its 2 ligands, and took 1 from other atoms. With the rest in its lowest known form it would be 5.49 eV in r²SCAN+rVV10.", "r²SCAN+rVV10": 5.6, "RPBE": 3.72, "rev-vdW-DF2": 4.81, "HSE06": 5.05}, {"member": "I", "note": "Bonds cut: 3 Si–Si and 1 Si–I. It had 1 of its 2 ligands, and took 1 from other atoms.", "r²SCAN+rVV10": 5.27, "RPBE": 2.84, "rev-vdW-DF2": 4.49, "HSE06": 4.44}], "agreement": {"margin": 0.03, "all methods": {"on_each_member's_sign": {"agree": 4, "disagree": 0}, "on_each_pair's_order": {"agree": 3, "disagree": 1, "too_close_to_tell": 2}}, "RPBE against r²SCAN+rVV10": {"on_each_member's_sign": {"agree": 4, "disagree": 0}, "on_each_pair's_order": {"agree": 3, "disagree": 1, "too_close_to_tell": 2}, "mean_difference": -1.78, "mean_absolute_difference_as_percent_of_the_mean_size": 33.3, "mean_absolute_difference_in_changes_between_members_as_percent_of_their_mean_size": 166.2}, "rev-vdW-DF2 against r²SCAN+rVV10": {"on_each_member's_sign": {"agree": 4, "disagree": 0}, "on_each_pair's_order": {"agree": 5, "disagree": 0, "too_close_to_tell": 1}, "mean_difference": -0.782, "mean_absolute_difference_as_percent_of_the_mean_size": 14.6, "mean_absolute_difference_in_changes_between_members_as_percent_of_their_mean_size": 5.5}, "HSE06 against r²SCAN+rVV10": {"on_each_member's_sign": {"agree": 4, "disagree": 0}, "on_each_pair's_order": {"agree": 4, "disagree": 1, "too_close_to_tell": 1}, "mean_difference": -0.522, "mean_absolute_difference_as_percent_of_the_mean_size": 9.8, "mean_absolute_difference_in_changes_between_members_as_percent_of_their_mean_size": 76.4}}}, {"quantity": "the energy to take off SiX₄(g), in eV", "methods_and_checks": ["r²SCAN+rVV10. Each value is one local removal from the lowest structure that a search found, with ligands from within 5 Å. What stays behind was only relaxed, so a value is an upper bound, and can jump by several eV between members with the atom that was within reach and how well its hole heals. All the methods share those structures, so their agreement doesn't make such a jump a trend in etching. None has been checked against a measurement. RPBE, rev-vdW-DF2 and HSE06 are single points on the r²SCAN+rVV10 structures and lattice, and of those only rev-vdW-DF2 has dispersion. The cell keeps the untreated lattice, so a modified layer can be strained. Energies have no zero-point, thermal or spin–orbit terms, and none is a barrier."], "members": [{"member": "F", "note": "Bonds cut: 3 Si–Si and 3 Si–F. It had 1 of its 4 ligands, and took 3 from other atoms.", "r²SCAN+rVV10": 4.25, "RPBE": 3.32, "rev-vdW-DF2": 3.76, "HSE06": 4.15}, {"member": "Cl", "note": "Bonds cut: 3 Si–Si and 3 Si–Cl. It had 1 of its 4 ligands, and took 3 from other atoms.", "r²SCAN+rVV10": 5.92, "RPBE": 4.32, "rev-vdW-DF2": 5.4, "HSE06": 5.4}, {"member": "Br", "note": "Bonds cut: 3 Si–Si and 3 Si–Br. It had 1 of its 4 ligands, and took 3 from other atoms.", "r²SCAN+rVV10": 6.25, "RPBE": 4.17, "rev-vdW-DF2": 5.65, "HSE06": 5.53}, {"member": "I", "note": "Bonds cut: 3 Si–Si and 3 Si–I. It had 1 of its 4 ligands, and took 3 from other atoms. With the rest in its lowest known form it would be 5.93 eV in r²SCAN+rVV10.", "r²SCAN+rVV10": 6.06, "RPBE": 3.16, "rev-vdW-DF2": 5.33, "HSE06": 5.08}], "agreement": {"margin": 0.03, "all methods": {"on_each_member's_sign": {"agree": 4, "disagree": 0}, "on_each_pair's_order": {"agree": 3, "disagree": 3}}, "RPBE against r²SCAN+rVV10": {"on_each_member's_sign": {"agree": 4, "disagree": 0}, "on_each_pair's_order": {"agree": 3, "disagree": 3}, "mean_difference": -1.88, "mean_absolute_difference_as_percent_of_the_mean_size": 33.4, "mean_absolute_difference_in_changes_between_members_as_percent_of_their_mean_size": 104.1}, "rev-vdW-DF2 against r²SCAN+rVV10": {"on_each_member's_sign": {"agree": 4, "disagree": 0}, "on_each_pair's_order": {"agree": 5, "disagree": 1}, "mean_difference": -0.585, "mean_absolute_difference_as_percent_of_the_mean_size": 10.4, "mean_absolute_difference_in_changes_between_members_as_percent_of_their_mean_size": 13.0}, "HSE06 against r²SCAN+rVV10": {"on_each_member's_sign": {"agree": 4, "disagree": 0}, "on_each_pair's_order": {"agree": 5, "disagree": 1}, "mean_difference": -0.58, "mean_absolute_difference_as_percent_of_the_mean_size": 10.3, "mean_absolute_difference_in_changes_between_members_as_percent_of_their_mean_size": 46.3}}}]}